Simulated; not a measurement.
{"formula": "KPt2S3", "space_group": "R-3m", "property": "point defect", "of": {"defect": "Br on S's site"}, "method": {"name": "HSE06 supercell at one k-point, with the atoms held where r²SCAN left them after a search in PBEsol, and corrected for its size", "program": "VASP 6.6.1, with our DFT code for the band gap and the permittivities, and pydefect 0.10.1 for the correction"}, "notes": ["Charges from +1 to −1 were calculated, in a supercell of 48 atoms whose images lie 10.4 Å apart. There, at one mean-value k-point, away from Γ, VASP relaxed ten defect structures with PBEsol, and then, with r²SCAN, the best at each charge that the defect held. A relaxation stops, often at its first step in the second functional, once it is predicted to gain under 4 meV more in the first or 8 meV in the second, and that gain is counted. One that runs out of steps may have up to 50 meV left. The size correction (after Kumagai and Oba) uses a static permittivity of 5.4 to 13.2 by axis.", "Only the nearest neighbours are listed, so longer bonds may be left out.", "The remaining notes are on the crystal's structure and ground state.", "The gap in r²SCAN is typically 20 to 30% too narrow, by our tests."], "structure": {"cell": {"a": 7.087, "c": 19.208}, "sites": [["K", "6c", 0, 0, 0.194], ["Pt", "3a", 0, 0, 0], ["Pt", "9e", 0.5, 0, 0], ["S", "18h", 0.1704, 0.8296, 0.0613]], "relaxed_in": "r²SCAN", "starting_structure": "a measured one from the Crystallography Open Database"}, "values": {"host_band_gap_eV": 2.12, "stable_charges": [1, 0, -1], "transition_levels": [{"charges": "+1/0", "above_valence_band_eV": 1.19, "below_conduction_band_eV": 0.92}, {"charges": "0/-1", "above_valence_band_eV": 1.83, "below_conduction_band_eV": 0.29}]}, "ground_state": {"method": "r²SCAN", "program": "our DFT code", "energy_above_hull_meV_per_atom": 0, "magnetic_order": "none"}, "notes_on_the_results": {"notes": ["VASP then ran HSE06 on three of the defect's structures and on the perfect cell, with the atoms held. Those are the states that were stable in r²SCAN or might become so, and the hybrid hasn't tested any other charge. The valence-band top is the perfect cell's highest level, moved by r²SCAN's step from its k-point to the true top, and the gap of 2.1 eV is HSE06's by our DFT code. These values leave out spin–orbit coupling, which narrows the ground state's gap by 0.10 eV.", "As the Fermi level rises through the gap, the defect's charge goes from +1 to 0, then −1. (+1/0) lies 1.19 eV above the valence-band top and 0.92 eV below the conduction-band bottom. (0/−1) lies 1.83 eV above the valence-band top and 0.29 eV below the conduction-band bottom.", "Counting from the valence-band top, the study from r²SCAN's energies, in the same gap, has (+1/0) at 1.20 eV; (0/−1) at 1.83 eV.", "At a charge of +1, it has 3 Pt at 2.52 to 2.65 Å, where S had 3 Pt at 2.34 to 2.40 Å, and lies 0.4 Å off the site. At a charge of 0, with one unpaired electron and 82% of the atoms' spin on one Pt and one S, it has 2 Pt at 2.53 Å, where S had 3 Pt at 2.34 to 2.40 Å (of which 1 Pt is now 3.10 Å away), and lies 0.7 Å off the site. At a charge of −1, it has 2 Pt at 2.54 Å, where S had 3 Pt at 2.34 to 2.40 Å (of which 1 Pt is now 3.22 Å away), and lies 0.9 Å off the site."], "on_the_method": {"known_error": "Twenty donors' levels were 0.13 eV from measured ones on average, but the eight deeper than 0.1 eV were 0.3 off and the worst 1.2."}}, "run_times": {"this_property": ["Our DFT code, r²SCAN single point (12 atoms, 50 k-points): 4 s on 4 vCPUs (Intel Xeon 6975P-C).", "Our DFT code, HSE06 single point (12 atoms, 4×4×4 k-mesh): 22 s on 16 vCPUs (AMD EPYC).", "Our DFT code, r²SCAN single point with band energies (12 atoms, 4×4×4 k-mesh, bands at 4 k-points): 9 s on 4 vCPUs (Intel Xeon).", "Our DFT code, r²SCAN DFPT Γ-point phonons, permittivity and Born charges with their ground state (12 atoms, 108 k-points, further k-points of its own for the field's response): 56 s on 16 vCPUs (AMD EPYC).", "pydefect, finite-size charge corrections, 11 runs: 1 to 3 s each on 4 vCPUs (AMD EPYC), summing to 24 s.", "Its runs, timed or not, include those on the perfect crystal, and the semilocal search for the defect's structures."]}}